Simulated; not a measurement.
{"formula": "AgGaO(SeO4)", "space_group": "C2/c", "property": "band gap under pressure", "method": {"name": "r²SCAN, from cells of slightly less and more volume with the shape and atoms relaxed, at 0 K", "program": "dft", "known_error": "In our tests of r²SCAN on nine mostly stiff crystals without moments, the gap's dE/d ln V was on average 1.0 eV from the measured one and its dE/dP 7 meV per GPa, though a soft crystal's error per GPa can be many times that."}, "notes": ["The remaining notes are on the crystal's structure and ground state.", "r²SCAN puts Cu's and Ag's filled d levels too high, so such a compound's gap is typically 0.8 to 1.5 eV too narrow, and can close."], "caution": "Some of these results are doubtful; see the notes after them.", "values": {"gap_slope_with_pressure_meV_per_GPa": 6.7, "gap_slope_with_log_volume_eV": -0.58, "least_direct_gap_slope_with_log_volume_eV": -0.96, "hydrostatic_bulk_modulus_GPa": 86.2}, "structure": {"cell": {"a": 6.947, "b": 9.039, "c": 6.822, "beta": 112.84}, "sites": [["Ag", "4e", 0, 0.3259, 0.25], ["Ga", "4a", 0, 0, 0], ["Se", "4e", 0, 0.6802, 0.25], ["O", "4e", 0, 0.066, 0.25], ["O", "8f", 0.1053, 0.2142, 0.6194], ["O", "8f", 0.1775, 0.4274, 0.9231]], "relaxed_in": "r²SCAN", "starting_structure": "a calculated one from the Alexandria database"}, "ground_state": {"method": "r²SCAN", "program": "dft", "energy_above_hull_meV_per_atom": 62, "band_gap_eV": 1.22, "magnetic_order": "none"}, "notes_on_the_results": {"notes": ["With 2% less and more volume (steps of 0.02 in ln V), and the shape and atoms relaxed, the pressure changes by +1.84 and −1.61 GPa, which is a bulk modulus of 86.2 GPa. Each 1% of volume changes a by 0.60%, b by 0.22% and c by 0.22%, and the angles too.", "The r²SCAN gap changes by +12 meV when squeezed and by −11 meV when stretched, so dE/d ln V is −0.58 eV and dE/dP is 6.7 meV per GPa.", "The least direct gap changes by +17 meV when squeezed and by −21 meV when stretched, so its dE/d ln V is −0.96 eV and its dE/dP is 11.1 meV per GPa.", "A slope of under 1 eV in the volume is within the method's error, so even its sign is unsure."]}, "run_times": {"this_property": ["r²SCAN relaxation in a fixed cell, 7 runs (16 atoms, 192 k-points): from 11 s (1 step) to 24 s (4 steps) on 16 vCPUs (AMD EPYC), summing to 2.2 min.", "r²SCAN single point with band energies, 3 runs (16 atoms, bands at 59 k-points): from 7 s to 9 s (both of those: 45 k-points) on 16 vCPUs (AMD EPYC), summing to 24 s.", "Together these used 42 vCPU-minutes."]}}